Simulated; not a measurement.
{"formula": "Cd3ZnSe4", "space_group": "P-43m", "property": "spin–orbit splittings at the band edges", "method": {"name": "r²SCAN with spin–orbit coupling", "program": "dft", "known_error": "In our tests on 11 semiconductors with no atom heavier than tellurium, r²SCAN's split-off energies were typically 5% under the measured ones (in Carrier and Wei, arXiv:cond-mat/0403409), while its gaps are usually too narrow, and its spin splittings have had only one test against measurement (Sakano et al., arXiv:1205.3005)."}, "notes": ["The bands, and so the gap, were made self-consistent with spin–orbit coupling, with no atom moved.", "The remaining notes are on the crystal's structure and ground state.", "The gap in r²SCAN+rVV10 is typically 20 to 30% too narrow, by our tests."], "values": {"r²SCAN_gap_without_the_coupling_eV": 1.22, "r²SCAN_gap_with_the_coupling_eV": 1.11, "valence_top_at": "Γ", "conduction_bottom_at": "Γ", "valence_split_off_energy_eV": 0.36, "valence_spin_splitting_meV": 1, "conduction_spin_splitting_meV": 0, "conduction_spin_splitting_coefficient_α_eV_Å": "under 0.05"}, "structure": {"cell": {"a": 5.984}, "sites": [["Cd", "3c", 0, 0.5, 0.5], ["Zn", "1a", 0, 0, 0], ["Se", "4e", 0.2375, 0.2375, 0.2375]], "relaxed_in": "r²SCAN+rVV10", "starting_structure": "a calculated one from the Materials Project"}, "ground_state": {"method": "r²SCAN+rVV10", "program": "dft", "energy_above_hull_meV_per_atom": 9, "magnetic_order": "none"}, "notes_on_the_results": {"notes": ["Without the coupling, the valence edge at Γ is a threefold level. With it, the edge there is fourfold, counting spins, and a twofold level lies 357 meV lower, which is the split-off energy.", "Without the coupling, the conduction edge isn't a threefold level that lies clear of the other bands, so it gets no split-off energy.", "Spins at the valence edge: the band's two branches lie within 1 meV of each other. At Γ the level is fourfold, or nearly, so no one Rashba coefficient describes it.", "Spins at the conduction edge: the band's two branches lie within 1 meV of each other. Near Γ they have no splitting that is linear in k, or one with a coefficient under 0.05 eV Å."]}, "run_times": {"this_property": ["r²SCAN single point, 2 runs (8 atoms): 3 s (54 k-points) and 17 s (256 k-points) on 4 vCPUs.", "r²SCAN single point with band energies, 2 runs (8 atoms, 54 k-points): 5 s (bands at 2 k-points) and 10 s (bands at 19 k-points) on 4 vCPUs (AMD EPYC).", "r²SCAN+SOC single point with band energies (8 atoms, 54 k-points, with a search for the band edges): 91 s on 16 vCPUs (AMD EPYC).", "Together these used 27 vCPU-minutes."]}}